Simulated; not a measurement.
{"formula": "BaSiF6", "space_group": "Fm-3m", "property": "band gap under pressure", "method": {"name": "r²SCAN, from cells of slightly less and more volume with the shape and atoms relaxed, at 0 K", "program": "dft", "known_error": "In our tests of r²SCAN on nine mostly stiff crystals without moments, the gap's dE/d ln V was on average 1.0 eV from the measured one and its dE/dP 7 meV per GPa, though a soft crystal's error per GPa can be many times that."}, "notes": ["The remaining notes are on the crystal's structure and ground state.", "The gap of a halide in r²SCAN is typically 25 to 35% too narrow, by our tests."], "structure": {"cell": {"a": 8.567}, "sites": [["Ba", "4a", 0, 0, 0], ["Si", "4b", 0.5, 0.5, 0.5], ["F", "24e", 0.3023, 0, 0]], "relaxed_in": "r²SCAN", "starting_structure": "a calculated one from the Alexandria database"}, "values": {"gap_slope_with_pressure_meV_per_GPa": 73.9, "gap_slope_with_log_volume_eV": -3.57, "least_direct_gap_slope_with_log_volume_eV": -3.57, "hydrostatic_bulk_modulus_GPa": 48.3}, "ground_state": {"method": "r²SCAN", "program": "dft", "energy_above_hull_meV_per_atom": 85, "band_gap_eV": 7.77, "magnetic_order": "none"}, "notes_on_the_results": {"notes": ["With 2% less and more volume (steps of 0.02 in ln V), and the shape and atoms relaxed, the pressure changes by +1.02 and −0.91 GPa, which is a bulk modulus of 48.3 GPa.", "The r²SCAN gap changes by +71 meV when squeezed and by −72 meV when stretched, so dE/d ln V is −3.57 eV and dE/dP is 73.9 meV per GPa.", "The gap stays direct, so the least direct gap has nearly the same slope.", "The remaining notes are on the crystal's structure and ground state.", "The crystal lies 85 meV per atom above another structure of this formula, a measured one (COD 1530106) in space group R-3m."]}, "run_times": {"this_property": ["r²SCAN relaxation in a fixed cell, 3 runs (8 atoms, 6×6×6 k-mesh): from 8 s (1 step) to 14 s (3 steps) on 4 vCPUs, summing to 33 s.", "r²SCAN single point with band energies, 3 runs (8 atoms, 4×4×4 k-mesh, bands at 22 k-points): 7 s each on 4 vCPUs (AMD EPYC), summing to 21 s.", "Together these used 3.6 vCPU-minutes."]}}